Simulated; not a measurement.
{"formula": "Sr2Pt3In5", "space_group": "Cmc2_1", "property": "relaxed structure and formation energy", "method": {"name": "r²SCAN", "program": "our DFT code", "known_error": "On alloys and other crystals with few anions or none in our tests, it missed measured formation enthalpies by 0.05 eV per atom and volumes by 1.5% on average. Its competing phases and elements may have used any of our builds. Put on one zero, their energies agreed within 0.13 meV per atom in nine of ten, but about one magnetic run in fifty ended in another state."}, "notes": ["A learned potential took the relaxation's first steps, and DFT finished it. No distortion of lower symmetry was looked for, except any that an order of spins or orbitals brings, so the crystal may be unstable against one.", "The values with spin–orbit coupling rest on a further run, with no atom moved. All the others leave it out. In our tests on six compounds, our DFT code and VASP differed by 0.01 eV per atom on average in the coupling's effect on the formation energy.", "The hull is built from a list of measured and predicted phases of these elements, in the same method. Most of those were relaxed by a learned potential and then loosely by DFT, which in a few left the potential's cell as it was.", "In our tests the cohesive energies of 22 transition metals missed by 0.4 eV per atom on average, and a compound carries its elements' errors in proportion.", "The states at the Fermi level are averaged over about 0.1 eV.", "A label such as Sr1 counts that element's sites, in the structure's order.", "The formation energy is relative to fcc Sr (ferromagnetic in r²SCAN, unlike the real metal; the moments lower that metal by about 8 meV per Sr atom), fcc Pt and tetragonal In.", "Our list of phases has no other structure of this formula, so none was compared."], "structure": {"cell": {"a": 4.615, "b": 26.828, "c": 7.455}, "sites": [["Sr", "4a", 0, 0.0229, 0], ["Sr", "4a", 0, 0.3247, 0.067], ["Pt", "4a", 0, 0.1093, 0.7513], ["Pt", "4a", 0, 0.2719, 0.5783], ["Pt", "4a", 0, 0.4505, 0.7899], ["In", "4a", 0, 0.0996, 0.3721], ["In", "4a", 0, 0.2065, 0.8747], ["In", "4a", 0, 0.21, 0.2752], ["In", "4a", 0, 0.3743, 0.5211], ["In", "4a", 0, 0.4478, 0.1716]], "relaxed_in": "r²SCAN", "before_relaxation": {"source": "a calculated one from the Alexandria database", "space_group": "Cmc2_1", "cell": {"a": 4.627, "b": 27.119, "c": 7.534}, "sites": [["Sr", "4a", 0, 0.0232, 0], ["Sr", "4a", 0, 0.3245, 0.0707], ["Pt", "4a", 0, 0.11, 0.7532], ["Pt", "4a", 0, 0.2713, 0.5799], ["Pt", "4a", 0, 0.4518, 0.7906], ["In", "4a", 0, 0.0996, 0.3736], ["In", "4a", 0, 0.2068, 0.8759], ["In", "4a", 0, 0.2094, 0.2782], ["In", "4a", 0, 0.374, 0.5272], ["In", "4a", 0, 0.4476, 0.1724]]}}, "values": {"formation_energy_eV_per_atom": -0.748, "energy_above_hull_meV_per_atom": 35, "cohesive_energy_eV_per_atom": 4.01, "band_gap_eV": 0.0, "states_at_fermi_level_per_eV_per_atom": 0.5, "unenhanced_sommerfeld_coefficient_mJ_per_K2_per_mol_of_atoms": 1.17, "density_g_per_cm3": 9.6, "volume_Å3_per_atom": 23.07, "magnetic_order": "none", "formation_energy_with_spin_orbit_eV_per_atom": -0.729, "band_gap_with_spin_orbit_eV": 0.0, "states_at_fermi_level_with_spin_orbit_per_eV_per_atom": 0.49, "dimensions_of_bonding": 3, "is_polar": true, "nearest_neighbours_Å": {"Pt–In": 2.74, "Sr–Pt": 2.97}, "neighbours": {"Sr1": "5 Pt (1 at 2.97, 2 at 3.24 and 2 at 3.40 Å) and 8 In at 3.32 to 3.60 Å", "Sr2": "4 Pt (2 at 3.22 and 2 at 3.47 Å) and 10 In at 3.31 to 3.64 Å", "Pt1": "6 In at 2.77 to 3.09 Å and 3 Sr (1 at 2.97 and 2 at 3.22 Å)", "Pt2": "7 In (3 at 2.78, 1 at 2.80 and 3 at 2.82 Å) and 2 Sr at 3.47 Å", "Pt3": "5 In at 2.74 to 2.87 Å and 4 Sr (2 at 3.24 and 2 at 3.40 Å)", "In1": "3 Pt (2 at 2.74 and 1 at 2.84 Å), 5 In (1 at 3.05, 2 at 3.45 and 2 at 3.56 Å) and 4 Sr (2 at 3.40, 1 at 3.42 and 1 at 3.45 Å)", "In2": "4 Pt (1 at 2.77 and 3 at 2.82 Å), 5 In (1 at 2.99, 2 at 3.30 and 2 at 3.35 Å) and 3 Sr (2 at 3.36 and 1 at 3.48 Å)", "In3": "3 Pt (2 at 2.78 and 1 at 2.80 Å), 4 In (1 at 2.99, 1 at 3.05 and 2 at 3.30 Å) and 3 Sr (2 at 3.31 and 1 at 3.45 Å)", "In4": "4 Pt (1 at 2.78, 1 at 2.86 and 2 at 3.09 Å), 5 In (1 at 3.27, 2 at 3.35 and 2 at 3.56 Å) and 3 Sr (2 at 3.60 and 1 at 3.64 Å)", "In5": "4 Pt (2 at 2.83, 1 at 2.85 and 1 at 2.87 Å), 3 In (1 at 3.27 and 2 at 3.45 Å) and 5 Sr (2 at 3.32, 1 at 3.39 and 2 at 3.45 Å)"}, "shortest_distances_of_other_pairs_Å": {"Sr–Sr": 3.92}, "lowest_mixture_of_other_formulas": [{"formula": "Sr4Pt9In13", "space_group": "P-6m2", "share_of_atoms": 0.52, "formation_energy_eV_per_atom": -0.768, "structure_is_by_analogy": true}, {"formula": "SrPtIn2", "space_group": "Cmcm", "share_of_atoms": 0.48, "formation_energy_eV_per_atom": -0.8, "structure_is_from": "the Materials Project"}], "energy_above_that_mixture_meV_per_atom": 35}, "notes_on_the_results": {"notes": ["The relaxed crystal is itself among the listed phases, one from Alexandria.", "No lower state came from starting with parallel or opposed spins."]}, "run_times": {"relaxation_and_ground_state": ["The learned potential PET-MAD, first guess at the structure, which DFT may not use (20 atoms): 13 s on 4 vCPUs (AMD EPYC).", "Our DFT code, r²SCAN single point, 2 runs (20 atoms): 32 s (80 k-points, light settings) and 48 s (20 k-points, spin-polarised) on 4 vCPUs.", "Our DFT code, r²SCAN single point, 10 runs (20 atoms): from 14 s (80 k-points, spin-polarised, light settings) to 47 s (288 k-points) on 16 vCPUs, summing to 3.5 min.", "Our DFT code, r²SCAN relaxation (20 atoms, 135 k-points, 5 steps): 26 s on 16 vCPUs (AMD EPYC).", "Our DFT code, r²SCAN single point with band energies (20 atoms, 120 k-points, bands at 118 k-points): 48 s on 16 vCPUs (AMD EPYC).", "Our DFT code, r²SCAN single point with density of states (20 atoms, 80 k-points, 640-point k-mesh for the density of states): 36 s on 16 vCPUs (AMD EPYC).", "Our DFT code, r²SCAN+SOC single point with density of states (20 atoms, 80 k-points, 640-point k-mesh for the density of states): 2.4 min on 16 vCPUs (AMD EPYC).", "Together these used 2.2 vCPU-hours."]}}